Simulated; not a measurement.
{"formula": "CsNbB2O6", "space_group": "Pmn2_1", "property": "relaxed structure and ground state", "method": {"name": "r²SCAN", "program": "dft", "in_general": "The crystal is relaxed with density functional theory in a plane-wave PAW code, using r²SCAN, a meta-GGA functional, with spin. DFT starts from a learned potential's guess (PET-MAD or PET-OMat) where that lies near the starting structure, and from the starting structure too where the guess goes far. A few collinear magnetic orders are tried wherever a moment survives, and the relaxation keeps the starting symmetry unless such an order lowers it. All this is at 0 K, for perfectly ordered crystals, without zero-point energy, spin–orbit coupling, a Hubbard U or long-range dispersion forces."}, "structure": {"cell": {"a": 7.579, "b": 3.996, "c": 9.766}, "sites": [["Cs", "2a", 0, 0.0305, 0], ["Nb", "2a", 0, 0.3859, 0.3897], ["B", "4b", 0.1632, 0.5111, 0.678], ["O", "2a", 0, 0.5346, 0.7439], ["O", "2a", 0, 0.937, 0.3889], ["O", "4b", 0.1765, 0.4408, 0.5429], ["O", "4b", 0.191, 0.4346, 0.2551]], "relaxed_in": "r²SCAN", "starting_structure": "a measured one from the Crystallography Open Database", "before_relaxation": {"space_group": "Pmn2_1", "cell": {"a": 7.527, "b": 3.988, "c": 9.717}, "sites": [["Cs", "2a", 0, 0.073, 0], ["Nb", "2a", 0, 0.3852, 0.3913], ["B", "4b", 0.1633, 0.509, 0.6784], ["O", "2a", 0, 0.535, 0.7453], ["O", "2a", 0, 0.94, 0.3904], ["O", "4b", 0.1782, 0.446, 0.5432], ["O", "4b", 0.1902, 0.437, 0.2677]]}}, "values": {"volume_Å3_per_atom": 14.79, "density_g_per_cm3": 3.86, "formation_energy_eV_per_atom": -2.715, "cohesive_energy_eV_per_atom": 6.37, "band_gap_eV": 3.81, "least_direct_gap_eV": 4.0, "magnetic_order": "none"}, "measured": ["Measured at an unlisted temperature: a = 7.527 Å, b = 3.988 Å and c = 9.717 Å (Akella and Keszler, Journal of Solid State Chemistry, 1995; COD 1510644). The relaxed volume is 1.4% larger. In the measured cell, the relaxed fractional coordinates put every atom within 0.18 Å of its measured place."], "notes_on_the_results": {"notes": ["Relaxed CsNbB₂O₆: space group Pmn2_1, 20 atoms in the primitive cell, 14.79 Å³ per atom, 3.86 g/cm³", "Neighbours: Cs has 8 O at 3.12 to 3.30 Å [5 more O at 3.74 to 3.83 Å]. Nb has 6 O at 1.79 to 2.20 Å [NbO₆ octahedron, uneven bonds, angles 83 to 96°]. B has 3 O (2 at 1.35 and 1 at 1.40 Å). O1 has 2 B at 1.40 Å (125° apart) and 2 Cs at 3.19 and 3.21 Å. O2 has 2 Nb at 1.79 and 2.20 Å (180° apart). O3 has 1 B at 1.35 Å, 1 Nb at 2.02 Å (B–O–Nb 134°) and 2 Cs at 3.12 and 3.26 Å. O4 has 1 B at 1.35 Å, 1 Nb at 1.97 Å (B–O–Nb 171°) and 1 Cs at 3.30 Å. The shortest Cs–B distance is 3.59 Å, Cs–Cs 4.00 Å and Nb–Nb 4.00 Å.", "DFT ends in this structure both from the starting structure and from a learned potential's guess.", "Formation energy: −2.715 eV per atom, from bcc Cs (space group Im-3m), bcc Nb (space group Im-3m), α-rhombohedral B (space group R-3m) and O₂ molecules.", "Magnetism: no moments survive from a start with parallel spins.", "Band gap (r²SCAN): 3.81 eV, indirect, from the zone-boundary point k = (0, 0.5, 0) to Γ. The least direct gap is 4.00 eV, at Γ. Here k is in the reciprocal axes of the conventional cell."]}, "run_times": {"this_calculation": ["r²SCAN single point, 3 runs (20 atoms): from 24 s (36 k-points, spin-polarised) to 28 s (126 k-points) on 4 vCPUs (AMD EPYC), summing to 76 s.", "r²SCAN relaxation (20 atoms, 36 k-points, 8 steps): 8 s on 16 vCPUs (AMD EPYC).", "r²SCAN relaxation (20 atoms, 24 k-points, 8 steps): 19 s on 4 vCPUs (AMD EPYC).", "r²SCAN single point with band energies (20 atoms, 36 k-points, bands at 68 k-points): 10 s on 16 vCPUs (AMD EPYC).", "r²SCAN single point with band energies, 2 runs (20 atoms, 36 k-points): 17 s (bands at 10 k-points) and 27 s (bands at 26 k-points) on 4 vCPUs (AMD EPYC).", "Together these used 14 vCPU-minutes."]}}